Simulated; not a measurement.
{"formula": "YZrSb", "space_group": "I4/mmm", "property": "Raman spectrum", "method": {"name": "harmonic modes at Γ, from force constants by displacements in r²SCAN+rVV10", "program": "The DFT code, with our own scripts for the modes and their symmetries", "known_error": "In our tests on 8 metals, half of 23 measured Raman lines were met within 2.1%, but three were 13 to 15% off."}, "notes": ["Only a few kinds of bond are examined in naming a mode's motion, so it may also stretch others.", "The lines' areas aren't calculated.", "Scattering by magnons is left out.", "The k-points can move a metal's low modes far: in our tests a denser mesh raised one by half in one metal, and made a large imaginary one real in another.", "The values leave out spin–orbit coupling.", "The remaining notes are on the crystal's structure and ground state.", "A real form can lie above another if it is made at high pressure or temperature. DFT can also misrank two forms, as r²SCAN puts rutile above anatase, and hcp Co above bcc."], "caution": "Some of these results are doubtful; see the notes after them.", "values": {"lines_allowed_by_symmetry": 4, "strongest_line_cm-1": null, "strongest_line_percent_of_area": null, "strongest_line_efficiency_1e-9_per_cm_per_sr": null, "total_efficiency_1e-9_per_cm_per_sr": null, "lines": [{"frequency_cm-1": 85, "symmetry": "Eg", "kinetic_energy_and_motion": "Sb 60%, Y 40%"}, {"frequency_cm-1": 120, "symmetry": "A1g", "kinetic_energy_and_motion": "Sb 71%, Y 29%"}, {"frequency_cm-1": 155, "symmetry": "A1g", "kinetic_energy_and_motion": "Y 71%, Sb 29%; stretches Y–Sb"}, {"frequency_cm-1": 181, "symmetry": "Eg", "kinetic_energy_and_motion": "Y 60%, Sb 40%; stretches Y–Sb"}], "optical_modes_by_where_symmetry_allows_them": {"Raman": "2A1g + 2Eg", "infrared": "2A2u + 3Eu", "neither Raman nor infrared": "B2u"}}, "structure": {"cell": {"a": 4.261, "c": 16.618}, "sites": [["Y", "4e", 0, 0, 0.177], ["Zr", "4c", 0, 0.5, 0], ["Sb", "4e", 0, 0, 0.3676]], "relaxed_in": "r²SCAN+rVV10", "starting_structure": "a calculated one from the Materials Project"}, "ground_state": {"method": "r²SCAN+rVV10", "program": "dft", "energy_above_hull_meV_per_atom": 14, "magnetic_order": "ferromagnetic", "kind_of_order_is_decided_in_this_method": false}, "notes_on_the_results": {"notes": ["In r²SCAN+rVV10 the crystal has no gap, so any laser would be in resonance.", "In its harmonic spectrum, by frozen waves, a mode at Γ or on the zone's boundary is too soft, beside the calculation's noise, to be sure of its frequency or that it's real.", "The remaining notes are on the crystal's structure and ground state.", "The crystal lies 14 meV per atom above another structure of this formula, one from OQMD in space group P4/nmm.", "The magnetic order is undecided, since the lowest states are too close to rank with confidence. DFT often gives a metal weak moments that the real one lacks, so this one's may not be real."]}, "run_times": {"this_property": ["r²SCAN+rVV10 finite-difference Γ-point phonons with their ground state (6 atoms, 576 k-points, spin-polarised): 5.2 min on 16 vCPUs (AMD EPYC)."]}}